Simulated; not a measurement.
{"formula": "Rb2Co2NpS4", "space_group": "C2/m", "property": "band gap", "method": {"name": "HSE06, without phonons or spin–orbit coupling", "program": "dft"}, "notes": ["HSE06 exaggerates a metal's splitting of the spins, and can make a half-metal of one that really has no such gap, or no moments.", "The calculation keeps the crystal's symmetry, so it could miss a gap that needs orbitals or charges to order, or atoms to pair.", "The remaining notes are on the crystal's structure and ground state.", "A partly filled 5f shell has several states in r²SCAN, and a calculation can end in one that is up to 0.1 eV per atom above the lowest, with another gap and another ranking of the magnetic orders. In our tests, r²SCAN's volumes for metals with moments on uranium, plutonium or americium ran from 6% too small to 15% too large.", "The ground state's moments on neptunium are the spins alone, without the orbital moments that spin–orbit coupling brings. The real moments on neptunium, and their order, may be quite different, and in many such metals they vanish.", "DFT can miss strong correlation in the 5f bands of neptunium, so the real states at the Fermi level may be quite different.", "r²SCAN can give a metal moments that are too large, or that the real one lacks, and can choose the wrong order.", "r²SCAN puts the magnetic metals Cr, Fe and Co too low in energy beside many of their compounds, so this crystal's energy above the hull may be too high."], "caution": "Some of these results are doubtful; see the notes after them.", "structure": {"cell": {"a": 14.636, "b": 3.962, "c": 7.845, "beta": 109.15}, "sites": [["Rb", "4i", 0.1317, 0, 0.5518], ["Co", "4i", 0.3144, 0, 0.0034], ["Np", "2a", 0, 0, 0], ["S", "4i", 0.2022, 0, 0.1617], ["S", "4i", 0.4715, 0, 0.2229]], "relaxed_in": "r²SCAN", "starting_structure": "a calculated one from the Alexandria database"}, "values": {"band_gap_eV": 0.0, "gap_of_one_spin_eV": 3.18}, "ground_state": {"method": "r²SCAN", "program": "dft", "energy_above_hull_meV_per_atom": 30, "band_gap_eV": 0.0, "band_gap_with_spin_orbit_eV": 0.0, "magnetic_order": "ferrimagnetic", "kind_of_order_is_decided_in_this_method": false}, "notes_on_the_results": {"notes": ["It is a half-metal in HSE06: the majority spin has a gap of 3.18 eV, with the Fermi level about 1.2 eV above the gap's lower edge.", "In r²SCAN it is a half-metal too.", "The remaining notes are on the crystal's structure and ground state.", "The magnetic order is undecided, since the lowest states are too close to rank with confidence."], "on_the_method": {"known_error": "In our tests HSE06 and r²SCAN disagreed on which magnets are half-metals, as on Co₂MnSi and Co₂FeSi, and we have no test of one spin's gap against measurement."}}, "run_times": {"this_property": ["HSE06 single point with band energies, 3 runs (9 atoms, 80 k-points, bands at 7 k-points, spin-polarised): 17 to 36 min each on 16 vCPUs (Intel Xeon), summing to 74 min.", "PBEsol+U single point, 3 runs (9 atoms, 12 k-points, spin-polarised): 15 to 79 s each on 4 vCPUs (Intel Xeon), summing to 2.4 min.", "PBEsol+U search for the lowest filling of the orbitals (9 atoms, 12 k-points, spin-polarised, light settings): 64 s on 4 vCPUs (Intel Xeon).", "HSE06 single point with band energies, with its SCF unconverged, 2 runs (9 atoms, 80 k-points, bands at 7 k-points, spin-polarised): 1.8 to 2.3 min each on 16 vCPUs.", "Together these used 21 vCPU-hours."]}}